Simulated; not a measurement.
{"formula": "BaNiO3", "space_group": "P6_3/mmc", "property": "band gap under pressure", "method": {"name": "r²SCAN+U (U = 2.4 eV on Ni), from cells of slightly less and more volume with the shape and atoms relaxed, at 0 K", "program": "dft", "known_error": "In our tests of r²SCAN on nine mostly stiff crystals without moments, the gap's dE/d ln V was on average 1.0 eV from the measured one and its dE/dP 7 meV per GPa, though a soft crystal's error per GPa can be many times that."}, "notes": ["The remaining notes are on the crystal's structure and ground state.", "In a compound of low-spin Fe, Co or Ni without moments, the gap in r²SCAN+U can be too wide as well as too narrow."], "caution": "Some of these results are doubtful; see the notes after them.", "values": {"gap_slope_with_pressure_meV_per_GPa": null, "gap_slope_with_log_volume_eV": null, "least_direct_gap_slope_with_log_volume_eV": null, "hydrostatic_bulk_modulus_GPa": 97.8}, "structure": {"cell": {"a": 5.65, "c": 4.779}, "sites": [["Ba", "2c", "1/3", "2/3", 0.25], ["Ni", "2a", 0, 0, 0], ["O", "6h", 0.8531, 0.7062, 0.25]], "relaxed_in": "r²SCAN+U (U = 2.4 eV on Ni)", "starting_structure": "a calculated one from the Materials Project"}, "ground_state": {"method": "r²SCAN+U", "program": "dft", "energy_above_hull_meV_per_atom": 0, "band_gap_eV": 1.95, "magnetic_order": "none"}, "notes_on_the_results": {"notes": ["With 2% less and more volume (steps of 0.02 in ln V), and the shape and atoms relaxed, the pressure changes by +2.05 and −1.86 GPa, which is a bulk modulus of 97.8 GPa. Each 1% of volume changes a by 0.37% and c by 0.25%.", "The r²SCAN+U gap changes by +4 meV when squeezed and by −16 meV when stretched. Those make no single slope. The squeezed side alone gives a dE/d ln V of −0.20 eV and the stretched side −0.81, and neither counts as a result.", "The least direct gap changes by −7 meV when squeezed and by −6 meV when stretched. Those make no single slope. The squeezed side alone gives a dE/d ln V of 0.33 eV and the stretched side −0.28, and neither counts as a result.", "The remaining notes are on the crystal's structure and ground state.", "The crystal's relaxation began in space group P6_3mc with 10 atoms in the primitive cell, and ended within 0.03 Å of the higher symmetry of space group P6_3/mmc."]}, "run_times": {"this_property": ["r²SCAN+U relaxation in a fixed cell, 5 runs (10 atoms, 392 k-points): from 13 s (1 step) to 60 s (3 steps) on 4 vCPUs, summing to 2.5 min.", "r²SCAN+U single point with band energies, 3 runs (10 atoms, 392 k-points, bands at 42 k-points): 13 to 17 s each on 4 vCPUs, summing to 43 s.", "Together these used 13 vCPU-minutes."]}}